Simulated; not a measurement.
{"formula": "CaIrZnGa", "space_group": "C2/m", "property": "plasma frequency and Fermi velocity", "method": {"name": "r²SCAN", "program": "The DFT code and BoltzTraP2 26.3.1", "known_error": "In our tests on 28 metals, its plasma frequencies missed the measured ones by 13% in the median and were mostly too high, most of all in the magnets Fe and FeSn, at 1.7 and 2.6 times the measured."}, "notes": ["BoltzTraP2 interpolated the bands from 396 irreducible k-points. The sums over the Fermi surface are at 300 K, without spin–orbit coupling. The plasma frequency is Drude's, unscreened. All electrons are taken to have one mean free path λ, which isn't calculated. Correlations that make electrons heavier are left out."], "values": {"plasma_frequency_eV": 3.56, "rms_fermi_velocity_1e5_m_per_s": 4.97, "resistivity_times_mean_free_path_1e-16_ohm_m2": 20.8, "lowest_plasma_frequency_eV": 2.31, "highest_plasma_frequency_eV": 4.31, "resistivity_times_mean_free_path_along_best_axis_1e-16_ohm_m2": 14.9, "resistivity_times_mean_free_path_along_worst_axis_1e-16_ohm_m2": 40.9}, "structure": {"cell": {"a": 10.895, "b": 4.188, "c": 6.63, "beta": 91.59}, "sites": [["Ca", "4i", 0.066, 0, 0.2503], ["Ir", "4i", 0.2174, 0, 0.6995], ["Zn", "4i", 0.3165, 0, 0.0539], ["Ga", "4i", 0.3783, 0, 0.4336]], "relaxed_in": "r²SCAN", "starting_structure": "a calculated one from the Open Quantum Materials Database"}, "ground_state": {"method": "r²SCAN", "program": "dft", "energy_above_hull_meV_per_atom": 37, "magnetic_order": "none"}, "notes_on_the_results": {"notes": ["The plasma frequency is 4.31 eV along b, 3.76 at 2° from the normal to the ab plane and 2.31 at 2° from a, with a root mean square of 3.56. On their own k-mesh, these sums have 0.37 states per eV and atom at the Fermi level.", "The resistivity times λ is 14.9 × 10⁻¹⁶ Ω m² along b, 19.0 at 2° from the normal to the ab plane and 40.9 at 2° from a, with a harmonic mean of 20.8."]}, "run_times": {"this_property": ["r²SCAN single point with band energies, 3 runs (8 atoms, 288 k-points): from 11 s (bands at 148 k-points) to 16 s (bands at 320 k-points) on 16 vCPUs (AMD EPYC), summing to 40 s.", "BoltzTraP2, band interpolation and Boltzmann transport, 2 runs (8 atoms, 4 bands): 4 s (148 irreducible k-points) and 4 s (396 irreducible k-points) on 4 vCPUs (Intel Xeon).", "Together these used 11 vCPU-minutes."]}}